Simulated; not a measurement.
{"formula": "La6Co2Zn", "space_group": "Immm", "property": "orbital make-up of the electronic states", "method": {"name": "r²SCAN, with Löwdin's projections of the states", "program": "our DFT code", "known_error": "In our tests on 61 crystals, our DFT code and VASP agreed within 0.05 eV on a centre and 1 point on a share nine times in ten, but another choice of orbitals often changes a share by 10 to 60% of itself, and typically moves a centre by 0.1 eV, or by 0.3 for an early metal's d and 0.7 for a metal's p."}, "notes": ["Our DFT code projects the states on free atoms' orbitals, made orthogonal by Löwdin's method, and our own script averages over energy, so counts and shares are approximate.", "A shell's centre is the mean energy of the middle 80% of its filled states, over all its element's atoms, and its marks are the means around their 10% and 90% points. Its count includes its share of the bonds, so a formally empty shell has one too.", "In our tests against measurement (in arXiv:1505.05245 and arXiv:2007.11150), r²SCAN put the d states of Zn and Cd 1.6 to 3.2 eV too high.", "Energies are from the Fermi level, and states are counted down to −12 eV, or −17 for La 5d and Zn 3d. A shell may have gaps between its marks, so its centre is a mean and needn't be a level. Weight in a distant band can pull a mark far out, and the centre too.", "Densities of states are of both spins, and are converged to about 5%, except beside narrow peaks and in dips. Those at the Fermi level are averaged over about 0.1 eV, so beside a steep edge they take in its tail.", "The rest of the states lies in shells that aren't named, such as most elements' outer s, or in no orbital, as between the atoms. Most metals' empty p shells aren't projected on, so their neighbours' counts and shares take in part of that weight.", "The d shell of La is wide enough to take in part of the neighbours' states, so its weight in the filled states and at the Fermi level can be too high.", "The f shell of La is empty in the free atom, so its count is mixed in from other states, and its weight in the filled states and at the Fermi level depends much on the projection.", "The remaining notes are on the crystal's structure and ground state.", "r²SCAN puts the magnetic metals Cr, Fe and Co too low in energy beside many of their compounds, so one that has been made can seem unstable, most of all where that element is among its competing phases.", "r²SCAN can give a metal moments that are too large, or that the real one lacks, and can choose the wrong order."], "caution": "The crystal's structure or ground state is in some doubt; see the notes after the results.", "values": {"filled_shells": {"La 5d": {"electrons_per_atom": 2.4, "centre_eV": -1.37, "lower_mark_eV": -3.1, "upper_mark_eV": -0.3}, "La 4f": {"electrons_per_atom": 0.2, "centre_eV": -1.17, "lower_mark_eV": -2.3, "upper_mark_eV": -0.2}, "Co 3d": {"electrons_per_atom": 7.9, "centre_eV": -1.67, "lower_mark_eV": -2.4, "upper_mark_eV": -0.7}, "Zn 3d": {"electrons_per_atom": 9.9, "centre_eV": -6.98, "lower_mark_eV": -7.1, "upper_mark_eV": -6.9}}, "states_at_the_fermi_level_per_eV_per_atom": 0.86, "mean_states_per_eV_per_atom_in_ranges_from_the_fermi_level": {"−1.5 to 0 eV": 1.24, "−0.3 to 0 eV": 0.96, "0 to 0.3 eV": 0.77, "0 to 1.5 eV": 1.29}, "shares_at_the_fermi_level_percent": {"La 5d": 63, "Co 3d": 14, "La 4f": 7, "the rest": 16}, "states_at_the_fermi_level_per_eV_per_atom_of_its_element": {"La 5d": 0.81, "La 4f": 0.089, "Co 3d": 0.56, "Zn 3d": 0.017}}, "structure": {"cell": {"a": 9.633, "b": 10.308, "c": 10.22}, "sites": [["La", "8l", 0, 0.3049, 0.2334], ["La", "8m", 0.1803, 0, 0.1696], ["La", "8n", 0.2835, 0.3268, 0], ["Co", "4g", 0, 0.2316, 0], ["Co", "4i", 0, 0, 0.3815], ["Zn", "2b", 0, 0.5, 0.5], ["Zn", "2d", 0.5, 0, 0.5]], "relaxed_in": "r²SCAN", "starting_structure": "a guess, made by putting other elements into a known structure and scaling its cell"}, "ground_state": {"method": "r²SCAN", "program": "our DFT code", "energy_above_hull_meV_per_atom": 38, "magnetic_order": "ferromagnetic", "kind_of_order_is_decided_in_this_method": false}, "notes_on_the_results": {"notes": ["Within 1.5 eV of the Fermi level the density of states, per eV and atom and averaged over about 0.1 eV, is highest (1.76) at the upper end of that range. Within 1.5 eV of the Fermi level it is lowest (0.75) at +0.15 eV.", "The remaining notes are on the crystal's structure and ground state.", "The crystal's relaxation moved far from the starting structure.", "The magnetic order is undecided, since the lowest states are too close to rank with confidence."]}, "run_times": {"this_property": ["Our DFT code, r²SCAN single point with density of states (18 atoms, 5×5×5 k-mesh, 10×10×10 k-mesh for the density of states, spin-polarised): 9.7 min on 16 vCPUs (Intel Xeon)."]}}